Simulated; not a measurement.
{"formula": "MnSc2Se2S2", "space_group": "Cm", "property": "infrared spectrum", "method": {"name": "r²SCAN, from the harmonic vibrations at Γ and the Born charges, with those charges from Berry phases, and with the electronic permittivity in PBEsol+U (U = 3.9 eV on Mn)", "program": "dft", "known_error": "In our tests of r²SCAN on 200 measured infrared and Raman lines of 41 crystals, half of the frequencies were within 1.6% and nine in ten within 7%, soft ones worst, but no intensity was compared with a measurement; none of those tests was on a magnet."}, "notes": ["By symmetry, the optical modes are 12A′ + 6A″, seen in both Raman and infrared spectra.", "Only a few kinds of bond are examined in naming a mode's motion, so it may also stretch others.", "The lines are at their harmonic, transverse frequencies. Stability away from Γ wasn't calculated. Intensities are areas, averaged over directions and for a mole of the formula as it's written. A relative one has the largest as 100. Brackets give the direction of the field that is absorbed. Only the main shares of the kinetic energy are given.", "The remaining notes are on the crystal's structure and ground state.", "r²SCAN can choose the wrong magnetic order, or give one to a crystal that really has none."], "caution": "Some of these results are doubtful; see the notes after them.", "structure": {"cell": {"a": 13.877, "b": 3.757, "c": 6.545, "beta": 117.58}, "sites": [["Mn", "2a", 0, 0, 0], ["Sc", "2a", 0.262, 0, 0.3071], ["Sc", "2a", 0.7312, 0, 0.7543], ["Se", "2a", 0.1135, 0, 0.4644], ["Se", "2a", 0.369, 0, 0.053], ["S", "2a", 0.6335, 0, 0.0099], ["S", "2a", 0.867, 0, 0.5789]], "relaxed_in": "r²SCAN", "starting_structure": "a calculated one, made by putting other elements into a structure from the Materials Project or the Crystallography Open Database and relaxing it with the learned potential PET-OMat"}, "values": {"infrared_active_lines": 18, "strongest_line_cm-1": 211, "its_intensity_km_per_mol": 892, "total_intensity_km_per_mol": 4050, "highest_polar_longitudinal_frequency_cm-1": 360, "lines": [{"frequency_cm-1": 84, "symmetry": "A″ (∥ b)", "relative_intensity": 3, "raman_active": true, "kinetic_energy": "Mn 77%"}, {"frequency_cm-1": 115, "symmetry": "A′ (⊥ b)", "relative_intensity": 6, "raman_active": true, "kinetic_energy": "Se 41%, Sc 24%, Mn 21%"}, {"frequency_cm-1": 121, "symmetry": "A″ (∥ b)", "relative_intensity": 4, "raman_active": true, "kinetic_energy": "Sc 52%, Se 27%, S 21%"}, {"frequency_cm-1": 138, "symmetry": "A″ (∥ b)", "relative_intensity": 8, "raman_active": true, "kinetic_energy": "Se 93%"}, {"frequency_cm-1": 139, "symmetry": "A′ (⊥ b)", "relative_intensity": 2, "raman_active": true, "kinetic_energy": "Mn 68%, Sc 21%"}, {"frequency_cm-1": 142, "symmetry": "A′ (⊥ b)", "relative_intensity": 3, "raman_active": true, "kinetic_energy": "Se 80%"}, {"frequency_cm-1": 163, "symmetry": "A′ (⊥ b)", "relative_intensity": 25, "raman_active": true, "kinetic_energy": "Se 41%, Mn 28%, Sc 22%"}, {"frequency_cm-1": 166, "symmetry": "A′ (⊥ b)", "relative_intensity": 5, "raman_active": true, "kinetic_energy": "Se 70%, S 16%"}, {"frequency_cm-1": 186, "symmetry": "A″ (∥ b)", "relative_intensity": 44, "raman_active": true, "kinetic_energy": "S 85%", "motion": "stretches Sc–S and Mn–S"}, {"frequency_cm-1": 189, "symmetry": "A′ (⊥ b)", "relative_intensity": 25, "raman_active": true, "kinetic_energy": "S 52%, Mn 24%"}, {"frequency_cm-1": 199, "symmetry": "A″ (∥ b)", "relative_intensity": 68, "raman_active": true, "kinetic_energy": "Sc 74%, Se 24%"}, {"frequency_cm-1": 211, "symmetry": "A′ (⊥ b)", "relative_intensity": 100, "raman_active": true, "kinetic_energy": "Sc 62%, Se 32%"}, {"frequency_cm-1": 227, "symmetry": "A′ (⊥ b)", "relative_intensity": 17, "raman_active": true, "kinetic_energy": "S 69%, Sc 22%", "motion": "stretches Sc–S"}, {"frequency_cm-1": 250, "symmetry": "A″ (∥ b)", "relative_intensity": 53, "raman_active": true, "kinetic_energy": "S 73%, Sc 27%", "motion": "stretches Sc–S"}, {"frequency_cm-1": 267, "symmetry": "A′ (⊥ b)", "relative_intensity": 7, "raman_active": true, "kinetic_energy": "S 74%", "motion": "stretches Sc–S"}, {"frequency_cm-1": 291, "symmetry": "A′ (⊥ b)", "relative_intensity": 27, "raman_active": true, "kinetic_energy": "S 49%, Sc 45%", "motion": "stretches Sc–S"}, {"frequency_cm-1": 297, "symmetry": "A′ (⊥ b)", "relative_intensity": 13, "raman_active": true, "kinetic_energy": "Sc 65%, S 21%"}, {"frequency_cm-1": 328, "symmetry": "A′ (⊥ b)", "relative_intensity": 43, "raman_active": true, "kinetic_energy": "S 50%, Sc 46%", "motion": "stretches Sc–S"}]}, "ground_state": {"method": "r²SCAN", "program": "dft", "energy_above_hull_meV_per_atom": 32, "magnetic_order": "antiferromagnetic"}, "notes_on_the_results": {"notes": ["HSE06 gave no electronic permittivity. The response to a field didn't converge with the k-points of our usual mesh, and no finer one was run. So PBEsol stood in for HSE06, with a U of 3.9 eV on Mn. In our tests PBEsol+U's value was 8 to 34% above HSE06's in seven magnets, and 81% in one with a narrow gap, so it doesn't compare well with another crystal's in HSE06.", "The Born charges, as means over directions and each element's atoms, are 2.82 for Mn, 3.67 for Sc, −2.49 for Se and −2.59 for S. A line's dipole needn't follow from the mean Born charges, since their principal values run from 2.15 to 3.64 for Mn, from 2.44 to 4.35 for Sc, from −2.97 to −1.50 for Se and from −3.07 to −1.63 for S.", "The remaining notes are on the crystal's structure and ground state.", "Without a U, the gap in r²SCAN of a compound with moments on an open d shell can be several times too narrow."]}, "run_times": {"this_property": ["r²SCAN finite-difference Γ-point phonons with their ground state (14 atoms, 80 k-points, spin-polarised): 15 min on 16 vCPUs (Intel Xeon).", "r²SCAN single point with Berry-phase polarisation, 29 runs (14 atoms, 180 k-points, spin-polarised): 35 s to 1.8 min each on 16 vCPUs (Intel Xeon), summing to 31 min.", "HSE06 single point (14 atoms, 24 k-points, spin-polarised): 2.1 min on 16 vCPUs (Intel Xeon).", "HSE06 DFPT permittivity and Born charges with their ground state (14 atoms, 24 k-points, spin-polarised): 36 min on 32 vCPUs (Intel Xeon).", "PBEsol+U single point (14 atoms, 30 k-points, spin-polarised): 12 s on 4 vCPUs (AMD EPYC).", "PBEsol+U single point (14 atoms, 120 k-points, spin-polarised): 28 s on 16 vCPUs (Intel Xeon).", "PBEsol+U single point with band energies, 2 runs (14 atoms, 120 k-points, spin-polarised): 21 s (bands at 23 k-points) and 57 s (bands at 128 k-points) on 16 vCPUs (Intel Xeon).", "PBEsol+U DFPT permittivity and Born charges with their ground state (14 atoms, 80 k-points, 216-point k-mesh for the density and further k-points of its own for the field's response, spin-polarised): 5.0 min on 16 vCPUs (Intel Xeon).", "Together these used 34 vCPU-hours."]}}